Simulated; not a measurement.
{"formula": "PbCdO3", "space_group": "Pnma", "property": "Seebeck coefficient against doping and temperature", "of": {"carriers": "holes"}, "method": {"name": "Boltzmann equation at a constant relaxation time, on HSE06's bands with spin–orbit coupling, as our own script fitted them to its levels and r²SCAN's", "program": "The DFT code and BoltzTraP2 26.3.1", "known_error": "In our tests on 16 doped crystals with gaps under 1 eV in r²SCAN, it missed 66 measured coefficients by 20 μV/K in the median, and nine in ten by under 70."}, "notes": ["BoltzTraP2 interpolated the bands from 143 k-points that symmetry leaves distinct, and misses further points near the edges by about 5 meV.", "Each mass is that of one parabolic band with as many holes and the same conductivity or Seebeck coefficient. Those are of the holes alone, and count the undoped crystal's own among them.", "The values without an axis are for grains of all orientations side by side.", "While one sign of carrier conducts, the coefficient depends on how the relaxation time changes with energy, and not on its length. The second set of values has scattering in proportion to the density of states, which in doped crystals missed measurements by more, nearly always falling short, and sometimes had the wrong sign.", "Doping only moves the Fermi level in the static crystal's bands, which is crude at 10²¹ per cm³. Phonon drag and polarons are left out, and whether the crystal can be so doped or so heated isn't calculated.", "The remaining notes are on the crystal's structure and ground state.", "The gap of an oxide of Zn, Cd, In or tetravalent Sn in r²SCAN is often half the real one."], "caution": "Some of these results are doubtful; see the notes after them.", "structure": {"cell": {"a": 5.763, "b": 8.224, "c": 5.644}, "sites": [["Pb", "4a", 0, 0, 0], ["Cd", "4c", 0.0494, 0.25, 0.4902], ["O", "4c", 0.4245, 0.25, 0.6274], ["O", "8d", 0.1881, 0.5698, 0.684]], "relaxed_in": "r²SCAN", "starting_structure": "a calculated one from the Materials Cloud three-dimensional crystals database, as copied in the data set Massive Atomic Diversity"}, "values": {"net_doping_per_cm3": [1e+18, 1e+19, 1e+20, 1e+21], "seebeck_coefficient_microvolt_per_K": {"300 K": [634, 436, 245, 107], "600 K": [747, 563, 367, 190], "900 K": [-284, 512, 431, 242]}, "seebeck_coefficient_with_scattering_by_density_of_states_microvolt_per_K": {"300 K": [564, 367, 175, 16], "600 K": [-116, 456, 275, 92], "900 K": [-425, -522, 198, 150]}, "seebeck_coefficient_by_axis_microvolt_per_K": {"a": {"300 K": [629, 431, 238, 92], "600 K": [737, 550, 354, 177], "900 K": [-245, 525, 422, 233]}, "b": {"300 K": [766, 568, 377, 211], "600 K": [814, 649, 451, 250], "900 K": [-351, 482, 473, 275]}, "c": {"300 K": [621, 424, 232, 82], "600 K": [729, 542, 346, 169], "900 K": [-252, 517, 417, 229]}}, "conductivity_over_relaxation_time_1e18_per_ohm_m_s": {"300 K": [0.021, 0.21, 2.0, 14], "600 K": [0.012, 0.12, 1.2, 9.9], "900 K": [0.068, 0.086, 0.77, 7.0]}, "conductivity_over_relaxation_time_by_axis_1e18_per_ohm_m_s": {"a": {"300 K": [0.027, 0.27, 2.6, 17], "600 K": [0.015, 0.15, 1.4, 11], "900 K": [0.065, 0.097, 0.88, 7.9]}, "b": {"300 K": [0.0039, 0.039, 0.42, 6.7], "600 K": [0.0061, 0.06, 0.6, 6.4], "900 K": [0.071, 0.061, 0.52, 5.1]}, "c": {"300 K": [0.031, 0.31, 2.9, 18], "600 K": [0.016, 0.15, 1.5, 12], "900 K": [0.068, 0.099, 0.9, 7.9]}}, "undoped_seebeck_coefficient_microvolt_per_K": {"600 K": -545, "900 K": -368}, "undoped_seebeck_coefficient_with_scattering_by_density_of_states_microvolt_per_K": {"600 K": -605, "900 K": -370}, "undoped_seebeck_coefficient_by_axis_microvolt_per_K": {"a": {"600 K": -511, "900 K": -355}, "b": {"600 K": -604, "900 K": -389}, "c": {"600 K": -512, "900 K": -358}}, "undoped_conductivity_over_relaxation_time_1e18_per_ohm_m_s": {"600 K": 0.0044, "900 K": 0.12}, "undoped_conductivity_over_relaxation_time_by_axis_1e18_per_ohm_m_s": {"a": {"600 K": 0.0041, "900 K": 0.11}, "b": {"600 K": 0.0047, "900 K": 0.13}, "c": {"600 K": 0.0043, "900 K": 0.11}}, "undoped_carriers_of_each_sign_per_cm3": {"600 K": 2.4e+16, "900 K": 7e+17}, "fermi_level_below_the_valence_band_top_eV": {"300 K": [-0.13, -0.07, 0.0, 0.09], "600 K": [-0.34, -0.22, -0.1, 0.04], "900 K": [-0.55, -0.4, -0.22, -0.03]}, "conductivity_mass_in_electron_masses": {"300 K": [1.4, 1.4, 1.4, 2.0], "600 K": [2.3, 2.4, 2.4, 2.9], "900 K": [3.6, 3.6, 3.7, 4.1]}, "seebeck_mass_in_electron_masses": {"300 K": [3.0, 3.0, 3.0, 3.9], "600 K": [4.0, 4.0, 4.0, 4.4], "900 K": [4.5, 4.5, 4.5, 4.6]}, "highest_power_factor_over_relaxation_time_1e10_W_per_m_K2_s": {"300 K": 16, "600 K": 35, "900 K": 41}, "doping_at_that_power_factor_per_cm3": {"300 K": 1e+21, "600 K": 1e+21, "900 K": 1e+21}, "seebeck_coefficient_at_that_power_factor_microvolt_per_K": {"300 K": 107, "600 K": 190, "900 K": 242}, "gap_of_these_bands_eV": 0.8}, "ground_state": {"method": "r²SCAN", "program": "dft", "energy_above_hull_meV_per_atom": 26, "magnetic_order": "none"}, "notes_on_the_results": {"notes": ["The bands are r²SCAN's, corrected by a fit to HSE06's own levels at 62 k-points. Near the edges the fit misses a point that is left out of it by about 20 meV, on average.", "The bands have a gap of 0.80 eV, against a gap of 0.18 eV in r²SCAN with spin–orbit coupling. HSE06 was made self-consistent on a thin k-mesh, which can widen a narrow gap by about 0.05 eV.", "Within 0.3 eV of their top, the valence bands have maxima at Γ (one valley), at the zone-boundary point k = (0, 0.5, 0) (one valley), at Γ (one valley, 0.02 eV lower), at Γ (one valley, 0.09 eV lower) and further off at other points. Here k is in the reciprocal axes of the conventional cell. Near the valence band's top the fit misses one of HSE06's own levels by 81 meV, so a valley there may be only the fit's, and the holes' masses and coefficients may be well off. Valleys with a barrier of under 15 meV between them count as one.", "The undoped crystal's own electrons and holes change the coefficient by 10 μV/K or more up to 10¹⁸ per cm³ at 600 K and up to 10¹⁹ at 900 K, and the second set's often at heavier doping and lower temperature too. Those values, of which some even have their sign reversed, hang on the gap, and on giving electrons and holes the same relaxation time.", "The undoped values hang on the gap, and the coefficient above all on the assumption that electrons and holes have the same relaxation time. At 600 K they hold only for a perfect crystal, since a real one's defects can outnumber so few carriers. At 300 K the gap is too wide for the sums to give them.", "The highest power factor is sought among the dopings of 10¹⁷ to 10²¹ per cm³ that give the coefficient the carriers' own sign, and leave the Fermi level within 0.5 eV of the gap. At 300, 600 and 900 K it is still rising at one of those limits.", "The remaining notes are on the crystal's structure and ground state.", "The crystal lies 26 meV per atom above another structure of this formula, one built by analogy with a form of CdSnO₃, in space group R-3."]}, "run_times": {"this_property": ["r²SCAN+SOC single point with band energies, 7 runs (20 atoms, 72 k-points): from 13 s (bands at 8 k-points) to 35 s (bands at 25 k-points) on 16 vCPUs, summing to 2.8 min.", "Gaussian-process model of a hybrid's correction to the bands, 5 runs: 1 to 3 s each on 4 vCPUs (Intel Xeon), summing to 10 s.", "HSE06+SOC single point with band energies, 8 runs (20 atoms, 18 k-points, light settings): from 37 s to 2.6 min (both of those: bands at 6 k-points) on 32 vCPUs, summing to 14 min.", "BoltzTraP2, band interpolation and Boltzmann transport (20 atoms, 17 bands, 143 irreducible k-points): 11 s on 4 vCPUs (Intel Xeon).", "BoltzTraP2, band interpolation and search for valleys (20 atoms, 17 bands, 143 irreducible k-points): 7 s on 4 vCPUs (Intel Xeon).", "Together these used 8.3 vCPU-hours."]}}